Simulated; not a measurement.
{"material": "BiSc₀.₂₅Lu₀.₇₅O₃/SrHf₀.₂₅Sn₀.₇₅O₃ on SrHf₀.₂₅Sn₀.₇₅O₃(001)", "family": "junctions of perovskite oxides", "design": {"substrate": "SrHf0.25Sn0.75O3", "face": "001", "first": "BiSc0.25Lu0.75O3", "second": "SrHf0.25Sn0.75O3"}, "junction": "BiSc₀.₂₅Lu₀.₇₅O₃/SrHf₀.₂₅Sn₀.₇₅O₃ on SrHf₀.₂₅Sn₀.₇₅O₃(001)", "structure": "perovskite", "substrate": "SrHf₀.₂₅Sn₀.₇₅O₃", "face": "(001)", "method": {"program": "dft", "version": "0.2.0 for most permittivities and relaxations of superlattices", "settings": "PAW at 520 eV. Each layer is relaxed in r²SCAN as a strained bulk crystal. Its band edges are those of a dielectric-dependent hybrid, which is PBE0 with its share of exact exchange set once to the inverse of the layer's electronic permittivity in r²SCAN. r²SCAN adds the shifts from a finer k-mesh and from spin–orbit coupling. The potentials at the atoms of an r²SCAN superlattice line up the two layers, whose middles are held while the interfaces relax, and the barriers are the mean of its two interfaces'."}, "check_against_measurements": {"summary": "The barrier for holes was compared with five measured junctions (Schafranek et al., 2011; Treske et al., 2015; Baniecki et al., 2017; Kim et al., 2019; Hoffmann et al., 2026), which are too few for a verdict. Two of the five are photoemission values that their authors think 0.3 and 0.4 eV too small, and two more junctions were left out since laboratories disagree. Its mean error was 0.58 eV in a value, more than the measured values' mean size of 0.34 eV, and 0.43 eV in a change between two junctions, which beats predicting no change (0.73 eV) only through one of the five. Two barriers calculated as 1.1 eV were measured as 0.16 and 0.30 eV, and one calculated as −0.54 eV as 0.15 eV. HSE06, which hadn't been chosen beforehand, did better on the same five, with 0.37 eV in a value and 0.16 eV in a change. The barrier for electrons did worse than predicting no change, with a mean error of 1.2 eV on six junctions, whose values were derived from valence offsets and gaps, or from tunnelling fits that their authors call underestimates (Kim et al., 2017 and 2019; Cho et al., 2021). Alloys and the gaps are unchecked.", "properties": {"barrier for holes": {"bar": "missed, with too few cases, an error in a change of 0.43 eV, against a bar of 0.35 and 0.73 for predicting no change, and an error in a value of 0.58 eV, against a bar of 0.17", "least_change_taken_as_resolved": "0.75 eV"}}, "failed": {"barrier for electrons": "an error in a change of 0.83 eV, against a bar of 0.13 and 0.27 for predicting no change"}}, "warnings": "An alloy is one small ordered cell, the interfaces are undoped, and the atoms don't vibrate. Whether a layer could be grown, or would relax its strain, separate or take another structure, is untested. Each bulk layer keeps a centre of inversion, so a ferroelectric is calculated unpolarised. The superlattice's free planes can polarise. In five junctions with a titanate, barring their moves in the plane changed the r²SCAN line-up by up to 0.05 eV. Relaxed in the DFT code's r²SCAN, eleven alloys' lattice constants lay from 0.1% below to 0.8% above the interpolated ones, so an alloy's strains can be out by that much. Two B cations in equal amounts are in rock-salt order, whose gap may be far from a random alloy's. The layers share an AO plane at one interface and a BO₂ plane at the other, and the barriers are the mean of the two. Those planes leave no charge even where the cations' valences differ, so any electron gas is left out.", "definitions": "The barrier for electrons is the second layer's conduction edge less the first's, and that for holes is the first's valence edge less the second's. Of the four methods, the last is the result, and the only one that the check against measurements speaks of. The substrate only sets the lattice in the plane. Strain is positive under tension, against a lattice that in an alloy is interpolated linearly between calculated ones.", "barriers_from_the_first_layer_into_the_second_eV": {"r²SCAN": {"electrons": -0.445, "holes": 0.765}, "HSE06": {"electrons": -0.446, "holes": 1.082}, "dielectric-dependent hybrid": {"electrons": -0.246, "holes": 1.446}, "that hybrid with spin–orbit coupling": {"electrons": 0.273, "holes": 1.445}}, "calculated_alignment": "straddling (type I)", "layers": [{"material": "BiSc₀.₂₅Lu₀.₇₅O₃", "is_an_ordered_model_of_an_alloy": true, "strains_along_the_cell_vectors_in_the_plane_percent": [-1.71, -1.71], "principal_strains_in_the_plane_percent": [-1.71, -1.71], "strain_along_the_growth_percent": 1.45, "mean_bonds_A": {"Sc–O": 2.132, "Lu–O": 2.21}, "mean_B_O_B_angles_degrees": {"in the plane": 138.4, "across the plane": 139.6}, "electronic_permittivity_r2scan": 5.62, "share_of_exact_exchange": 0.178, "orbitals_of_the_edges_r2scan": {"valence": {"O 2p": 0.769, "Lu 4f": 0.032, "Bi 6s": 0.184, "Bi 6p": 0.01}, "conduction": {"O 2s": 0.148, "O 2p": 0.14, "Sc 3d": 0.058, "Lu 6s": 0.019, "Lu 5d": 0.104, "Bi 6p": 0.522}}, "gap_eV": {"r²SCAN": 3.222, "HSE06": 3.866, "dielectric-dependent hybrid": 4.07, "that hybrid with spin–orbit coupling": 3.557}, "structure_before_relaxing_A": {"symbols": ["O", "O", "O", "O", "O", "O", "O", "O", "O", "O", "O", "O", "Sc", "Lu", "Lu", "Lu", "Bi", "Bi", "Bi", "Bi"], "cell": [[5.737, 0.0, 0.0], [0.0, 5.737, 0.0], [0.0, 0.0, 8.341036]], "positions": [[1.290825, 1.577675, -0.20852], [4.159325, 1.290825, 0.20852], [1.577675, 4.446175, -0.20852], [4.446175, 4.159325, 0.20852], [0.286858, 0.0, 2.085259], [2.581642, 2.8685, 2.085259], [1.290825, 1.577675, 4.379038], [4.159325, 1.290825, 3.961998], [1.577675, 4.446175, 4.379038], [4.446175, 4.159325, 3.961998], [-0.286858, 0.0, 6.255777], [3.155358, 2.8685, 6.255777], [0.0, 0.0, 0.0], [2.8685, 2.8685, 0.0], [0.0, 0.0, 4.170518], [2.8685, 2.8685, 4.170518], [2.8685, 0.0, 2.085259], [0.0, 2.8685, 2.085259], [2.8685, 0.0, 6.255777], [0.0, 2.8685, 6.255777]]}, "structure_after_relaxing_A": {"symbols": ["O", "O", "O", "O", "O", "O", "O", "O", "O", "O", "O", "O", "Sc", "Lu", "Lu", "Lu", "Bi", "Bi", "Bi", "Bi"], "cell": [[5.737, 0.0, 0.0], [-0.0, 5.737, 0.0], [-0.000979, -0.0144, 8.374744]], "positions": [[0.99362, 1.75715, 7.890488], [3.956406, 1.041834, 0.514482], [1.779615, 4.680767, 7.860262], [4.742401, 3.96545, 0.484256], [0.733339, 0.206672, 2.043046], [2.118717, 3.066637, 2.08765], [1.01697, 1.818539, 4.756485], [3.875353, 1.02405, 3.630246], [1.860668, 4.69855, 4.744498], [4.719051, 3.904061, 3.618259], [5.002682, -0.221072, 6.331698], [3.617304, 2.655964, 6.287094], [-0.0, -0.0, 0.0], [2.8685, 2.8685, 0.0], [-0.00049, -0.0072, 4.187372], [2.86801, 2.8613, 4.187372], [2.930706, -0.201188, 2.059435], [-0.057693, 2.65646, 2.042516], [2.805315, 0.186788, 6.315309], [0.056714, 3.066141, 6.332228]]}}, {"material": "SrHf₀.₂₅Sn₀.₇₅O₃", "is_an_ordered_model_of_an_alloy": true, "strains_along_the_cell_vectors_in_the_plane_percent": [0.0, 0.0], "principal_strains_in_the_plane_percent": [0.0, 0.0], "strain_along_the_growth_percent": -0.08, "mean_bonds_A": {"Hf–O": 2.071, "Sn–O": 2.061}, "mean_B_O_B_angles_degrees": {"in the plane": 158.9, "across the plane": 158.4}, "electronic_permittivity_r2scan": 3.95, "share_of_exact_exchange": 0.253, "orbitals_of_the_edges_r2scan": {"valence": {"O 2p": 0.992, "Sr 4p": 0.005}, "conduction": {"O 2s": 0.238, "O 2p": 0.192, "Hf 6s": 0.03, "Sn 5s": 0.408, "Sr 4s": 0.008, "Sr 5s": 0.116}}, "gap_eV": {"r²SCAN": 3.542, "HSE06": 4.501, "dielectric-dependent hybrid": 5.27, "that hybrid with spin–orbit coupling": 5.275}, "structure_before_relaxing_A": {"symbols": ["O", "O", "O", "O", "O", "O", "O", "O", "O", "O", "O", "O", "Hf", "Sn", "Sn", "Sn", "Sr", "Sr", "Sr", "Sr"], "cell": [[5.737, 0.0, 0.0], [0.0, 5.737, 0.0], [0.0, 0.0, 8.114]], "positions": [[1.290825, 1.577675, -0.202834], [4.159325, 1.290825, 0.202834], [1.577675, 4.446175, -0.202834], [4.446175, 4.159325, 0.202834], [0.286873, 0.0, 2.0285], [2.581627, 2.8685, 2.0285], [1.290825, 1.577675, 4.259834], [4.159325, 1.290825, 3.854166], [1.577675, 4.446175, 4.259834], [4.446175, 4.159325, 3.854166], [-0.286873, 0.0, 6.0855], [3.155373, 2.8685, 6.0855], [0.0, 0.0, 0.0], [2.8685, 2.8685, 0.0], [0.0, 0.0, 4.057], [2.8685, 2.8685, 4.057], [2.8685, 0.0, 2.0285], [0.0, 2.8685, 2.0285], [2.8685, 0.0, 6.0855], [0.0, 2.8685, 6.0855]]}, "structure_after_relaxing_A": {"symbols": ["O", "O", "O", "O", "O", "O", "O", "O", "O", "O", "O", "O", "Hf", "Sn", "Sn", "Sn", "Sr", "Sr", "Sr", "Sr"], "cell": [[5.737, 0.0, 0.0], [0.0, 5.737, 0.0], [-0.002898, 0.020313, 8.107641]], "positions": [[1.261672, 1.636089, 7.839307], [4.118407, 1.262455, 0.270768], [1.615695, 4.494858, 7.836873], [4.47243, 4.121224, 0.268334], [0.362141, 0.069148, 2.039639], [2.472815, 2.955876, 2.034289], [1.25512, 1.622931, 4.344027], [4.120601, 1.267154, 3.756152], [1.613501, 4.490159, 4.35149], [4.478982, 4.134382, 3.763615], [5.371961, -0.048835, 6.068003], [3.261287, 2.801437, 6.073352], [-0.0, 0.0, -0.0], [2.8685, 2.8685, -0.0], [-0.001449, 0.010157, 4.053821], [2.867051, 2.878657, 4.053821], [2.891569, -0.14136, 2.036528], [-0.037543, 2.735175, 2.0393], [2.842533, 0.161673, 6.071113], [0.034645, 3.022138, 6.068342]]}}], "superlattice": {"thicknesses_A": {"BiSc₀.₂₅Lu₀.₇₅O₃": 23.0, "SrHf₀.₂₅Sn₀.₇₅O₃": 26.3}, "atoms_held": [1, 3, 6, 8, 11, 14, 17, 20, 23, 26, 29, 31, 34, 36, 39, 42, 45, 48, 51, 53, 56, 59, 63, 66, 70, 73, 76, 79, 82, 85, 89, 92, 95, 98, 102, 105, 108, 111, 115, 118], "structure_before_relaxing_A": {"symbols": ["O", "O", "O", "O", "O", "O", "O", "O", "O", "O", "O", "O", "O", "O", "O", "O", "O", "O", "O", "O", "O", "O", "O", "O", "O", "O", "O", "O", "O", "O", "O", "O", "O", "Sc", "Sc", "Sc", "Lu", "Lu", "Lu", "Lu", "Lu", "Lu", "Lu", "Lu", "Bi", "Bi", "Bi", "Bi", "Bi", "Bi", "Bi", "Bi", "Bi", "Bi", "Bi", "O", "O", "O", "O", "O", "O", "O", "O", "O", "O", "O", "O", "O", "O", "O", "O", "O", "O", "O", "O", "O", "O", "O", "O", "O", "O", "O", "O", "O", "O", "O", "O", "O", "O", "O", "O", "O", "O", "O", "Hf", "Hf", "Hf", "Sn", "Sn", "Sn", "Sn", "Sn", "Sn", "Sn", "Sn", "Sn", "Sn", "Sr", "Sr", "Sr", "Sr", "Sr", "Sr", "Sr", "Sr", "Sr", "Sr", "Sr", "Sr", "Sr"], "cell": [[5.737, 0.0, 0.0], [-0.0, 5.737, 0.0], [-0.012111, 0.026417, 49.380379]], "positions": [[0.982488, 1.797967, 48.896123], [0.99362, 1.75715, 7.890488], [0.992641, 1.74275, 16.265232], [3.955427, 1.027434, 8.889226], [3.954448, 1.013034, 17.26397], [1.768483, 4.721584, 48.865897], [1.779615, 4.680767, 7.860262], [1.778636, 4.666367, 16.235006], [4.741422, 3.95105, 8.859], [4.740443, 3.93665, 17.233744], [0.733339, 0.206672, 2.043046], [0.73236, 0.192272, 10.41779], [0.731381, 0.177872, 18.792534], [2.118717, 3.066637, 2.08765], [2.117738, 3.052237, 10.462394], [2.116759, 3.037837, 18.837138], [1.01697, 1.818539, 4.756485], [1.015991, 1.804139, 13.131229], [1.015012, 1.789739, 21.505973], [3.875353, 1.02405, 3.630246], [3.874374, 1.00965, 12.00499], [3.873395, 0.99525, 20.379734], [1.860668, 4.69855, 4.744498], [1.859689, 4.68415, 13.119242], [1.85871, 4.66975, 21.493986], [4.719051, 3.904061, 3.618259], [4.718072, 3.889661, 11.993003], [4.717093, 3.875261, 20.367747], [5.002682, 5.515928, 6.331698], [5.001703, 5.501528, 14.706442], [3.617304, 2.655964, 6.287094], [3.616325, 2.641564, 14.661838], [3.615346, 2.627164, 23.036582], [0.0, -0.0, -0.0], [-0.000979, 5.7226, 8.374744], [-0.001958, 5.7082, 16.749488], [2.867521, 2.8541, 8.374744], [2.866542, 2.8397, 16.749488], [-0.00049, 5.7298, 4.187372], [-0.001469, 5.7154, 12.562116], [-0.002448, 5.701, 20.93686], [2.86801, 2.8613, 4.187372], [2.867031, 2.8469, 12.562116], [2.866052, 2.8325, 20.93686], [2.930706, 5.535812, 2.059435], [2.929727, 5.521412, 10.434179], [2.928748, 5.507012, 18.808923], [5.679307, 2.65646, 2.042516], [5.678328, 2.64206, 10.41726], [5.677349, 2.62766, 18.792004], [2.805315, 0.186788, 6.315309], [2.804336, 0.172388, 14.690053], [0.056714, 3.066141, 6.332228], [0.055735, 3.051741, 14.706972], [0.054756, 3.037341, 23.081716], [1.261153, 1.581254, 24.789122], [1.258255, 1.601567, 32.896763], [1.255357, 1.62188, 41.004404], [4.11499, 1.227933, 25.328224], [4.112092, 1.248246, 33.435865], [4.109194, 1.268559, 41.543506], [4.118407, 1.262455, 0.270768], [1.615176, 4.440023, 24.786688], [1.612278, 4.460336, 32.894329], [1.60938, 4.480649, 41.00197], [4.469013, 4.086702, 25.32579], [4.466115, 4.107015, 33.433431], [4.463217, 4.127328, 41.541072], [4.47243, 4.121224, 0.268334], [0.358724, 0.034626, 27.097095], [0.355826, 0.054939, 35.204736], [0.352928, 0.075252, 43.312377], [2.469398, 2.921354, 27.091745], [2.4665, 2.941667, 35.199386], [2.463602, 2.96198, 43.307027], [1.251703, 1.588409, 29.401483], [1.248805, 1.608722, 37.509124], [1.245907, 1.629035, 45.616765], [4.117184, 1.232632, 28.813608], [4.114286, 1.252945, 36.921249], [4.111388, 1.273258, 45.02889], [1.610084, 4.455637, 29.408946], [1.607186, 4.47595, 37.516587], [1.604288, 4.496263, 45.624228], [4.475565, 4.09986, 28.821071], [4.472667, 4.120173, 36.928712], [4.469769, 4.140486, 45.036353], [5.371442, 5.63333, 23.017818], [5.368544, 5.653643, 31.125459], [5.365646, 5.673956, 39.2331], [5.362748, 5.694269, 47.340741], [3.25787, 2.766915, 31.130808], [3.254972, 2.787228, 39.238449], [3.252074, 2.807541, 47.34609], [-0.003417, 5.702478, 25.057456], [-0.006315, 5.722791, 33.165097], [-0.009213, 5.743104, 41.272738], [2.865083, 2.833978, 25.057456], [2.862185, 2.854291, 33.165097], [2.859287, 2.874604, 41.272738], [2.8685, 2.8685, -0.0], [-0.004866, 5.712635, 29.111277], [-0.007764, 5.732948, 37.218918], [-0.010662, 5.753261, 45.326559], [2.863634, 2.844135, 29.111277], [2.860736, 2.864448, 37.218918], [2.857838, 2.884761, 45.326559], [2.888152, 5.561118, 27.093984], [2.885254, 5.581431, 35.201625], [2.882356, 5.601744, 43.309266], [5.69604, 2.700653, 27.096756], [5.693142, 2.720966, 35.204397], [5.690244, 2.741279, 43.312038], [2.842014, 0.106838, 23.020928], [2.839116, 0.127151, 31.128569], [2.836218, 0.147464, 39.23621], [2.83332, 0.167777, 47.343851], [0.031228, 2.987616, 31.125798], [0.02833, 3.007929, 39.233439], [0.025432, 3.028242, 47.34108]]}, "structure_after_relaxing_A": {"symbols": ["O", "O", "O", "O", "O", "O", "O", "O", "O", "O", "O", "O", "O", "O", "O", "O", "O", "O", "O", "O", "O", "O", "O", "O", "O", "O", "O", "O", "O", "O", "O", "O", "O", "Sc", "Sc", "Sc", "Lu", "Lu", "Lu", "Lu", "Lu", "Lu", "Lu", "Lu", "Bi", "Bi", "Bi", "Bi", "Bi", "Bi", "Bi", "Bi", "Bi", "Bi", "Bi", "O", "O", "O", "O", "O", "O", "O", "O", "O", "O", "O", "O", "O", "O", "O", "O", "O", "O", "O", "O", "O", "O", "O", "O", "O", "O", "O", "O", "O", "O", "O", "O", "O", "O", "O", "O", "O", "O", "O", "Hf", "Hf", "Hf", "Sn", "Sn", "Sn", "Sn", "Sn", "Sn", "Sn", "Sn", "Sn", "Sn", "Sr", "Sr", "Sr", "Sr", "Sr", "Sr", "Sr", "Sr", "Sr", "Sr", "Sr", "Sr", "Sr"], "cell": [[5.737, 0.0, 0.0], [0.0, 5.737, 0.0], [-0.012111, 0.026417, 49.380379]], "positions": [[1.14346, 1.752219, 49.085443], [0.99362, 1.75715, 7.890488], [0.992901, 1.738218, 16.262418], [3.955427, 1.027434, 8.889226], [3.947557, 1.01092, 17.26853], [1.715737, 4.603169, 49.098035], [1.779615, 4.680767, 7.860262], [1.775942, 4.663943, 16.230283], [4.741422, 3.95105, 8.859], [4.748635, 3.925946, 17.237901], [0.682432, 0.232278, 2.074932], [0.73236, 0.192272, 10.41779], [0.718809, 0.166849, 18.776315], [2.205576, 3.03629, 2.042675], [2.117738, 3.052237, 10.462394], [2.10486, 3.035398, 18.822717], [1.050745, 1.801698, 4.752975], [1.015991, 1.804139, 13.131229], [1.035278, 1.712916, 21.48085], [3.915397, 1.040867, 3.557296], [3.874374, 1.00965, 12.00499], [3.741472, 0.893827, 20.477488], [1.885211, 4.699089, 4.709667], [1.859689, 4.68415, 13.119242], [1.556353, 4.424416, 21.574608], [4.762478, 3.87047, 3.615079], [4.718072, 3.889661, 11.993003], [4.683412, 3.830957, 20.395861], [4.998291, 5.51501, 6.331426], [5.001703, 5.501528, 14.706442], [3.628321, 2.644457, 6.278981], [3.616325, 2.641564, 14.661838], [3.454784, 2.716616, 23.069585], [0.068105, 0.002464, -0.015275], [-0.000979, 5.7226, 8.374744], [-0.005383, 5.708351, 16.745631], [2.867521, 2.8541, 8.374744], [2.868174, 2.838431, 16.744414], [-0.012229, 5.718857, 4.189793], [-0.001469, 5.7154, 12.562116], [-0.039338, 5.704219, 20.923997], [2.903564, 2.859069, 4.172575], [2.867031, 2.8469, 12.562116], [2.837568, 2.824341, 20.950892], [2.887565, 5.570817, 1.981464], [2.929727, 5.521412, 10.434179], [2.905154, 5.502197, 18.793077], [5.67665, 2.635117, 1.975869], [5.678328, 2.64206, 10.41726], [5.683981, 2.635408, 18.802185], [2.796522, 0.182686, 6.306581], [2.804336, 0.172388, 14.690053], [0.069099, 3.053637, 6.310733], [0.055735, 3.051741, 14.706972], [0.163585, 3.123327, 22.961531], [1.251631, 1.607589, 24.697366], [1.258255, 1.601567, 32.896763], [1.252923, 1.625778, 41.013432], [4.108492, 1.23729, 25.425188], [4.112092, 1.248246, 33.435865], [4.106941, 1.272428, 41.547932], [3.955418, 1.175177, 0.438515], [1.586576, 4.421992, 24.747288], [1.612278, 4.460336, 32.894329], [1.608551, 4.485649, 41.010479], [4.433342, 4.137029, 25.483927], [4.466115, 4.107015, 33.433431], [4.461704, 4.131013, 41.545189], [4.559829, 3.991585, 0.412888], [0.393685, 0.066068, 27.101974], [0.355826, 0.054939, 35.204736], [0.341958, 0.081042, 43.32903], [2.437095, 2.911835, 27.094573], [2.4665, 2.941667, 35.199386], [2.463181, 2.969334, 43.315364], [1.259189, 1.585526, 29.424859], [1.248805, 1.608722, 37.509124], [1.243427, 1.646521, 45.628666], [4.12415, 1.2397, 28.829289], [4.114286, 1.252945, 36.921249], [4.104456, 1.287219, 45.039702], [1.609569, 4.4539, 29.414502], [1.607186, 4.47595, 37.516587], [1.608105, 4.50917, 45.635479], [4.472097, 4.107238, 28.831043], [4.472667, 4.120173, 36.928712], [4.465349, 4.148533, 45.047482], [5.198814, 5.504786, 23.07444], [5.370447, 5.65239, 31.127952], [5.365646, 5.673956, 39.2331], [5.33632, 5.681719, 47.365745], [3.259825, 2.77138, 31.134122], [3.254972, 2.787228, 39.238449], [3.272148, 2.794406, 47.384291], [-0.060816, 5.719149, 25.063374], [-0.006315, 5.722791, 33.165097], [-0.011614, 5.746552, 41.279385], [2.904629, 2.849247, 25.066805], [2.862185, 2.854291, 33.165097], [2.858025, 2.878489, 41.276384], [2.811448, 2.879037, 0.015829], [0.001527, 5.716139, 29.113316], [-0.007764, 5.732948, 37.218918], [-0.019005, 5.769104, 45.353924], [2.861325, 2.843122, 29.114874], [2.860736, 2.864448, 37.218918], [2.85677, 2.898145, 45.337884], [2.888887, 5.555624, 27.141317], [2.885254, 5.581431, 35.201625], [2.876844, 5.61022, 43.314548], [5.69511, 2.7025, 27.124284], [5.693142, 2.720966, 35.204397], [5.688515, 2.749613, 43.317762], [2.780337, 0.180121, 23.062459], [2.84245, 0.127377, 31.133931], [2.836218, 0.147464, 39.23621], [2.835332, 0.205096, 47.327467], [0.029571, 2.989558, 31.130546], [0.02833, 3.007929, 39.233439], [0.019088, 3.08104, 47.325321]]}}, "run_times": ["r²SCAN relaxation of a strained layer in the DFT code, 4 runs (20 atoms): 69 to 314 s each on 16 vCPUs (Intel Xeon).", "r²SCAN bands and permittivity of a strained layer in the DFT code, 2 runs (20 atoms): 179 to 328 s each on 16 vCPUs (Intel Xeon).", "r²SCAN, HSE06, dielectric-dependent hybrid and spin–orbit levels of a strained layer in the DFT code, 2 runs (20 atoms): 260 to 404 s each on 16 vCPUs (Intel Xeon).", "r²SCAN relaxation of the superlattice (120 atoms): 441 s on 16 vCPUs (Intel Xeon)."]}